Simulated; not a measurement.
{"formula": "Ca4YPd5", "space_group": "P4/mmm", "property": "electric field gradients and quadrupole couplings", "method": {"name": "r²SCAN", "program": "our DFT code", "known_error": "In our tests on 74 crystals, 83 quadrupole couplings of various elements lay typically 10% from the measured ones, and within 25% four times in five, though small ones can be far off."}, "notes": ["The gradients are for atoms at rest. Vzz is the tensor's principal value of largest size. A coupling is the size of eQVzz/h, for the isotope's tabulated quadrupole moment Q (Stone, IAEA, INDC(NDS)-0833, 2021). A site's number counts its element's sites in the structure's order."], "caution": "Some of these results are doubtful; see the notes after them.", "structure": {"cell": {"a": 3.503, "c": 17.586}, "sites": [["Ca", "2g", 0, 0, 0.2016], ["Ca", "2g", 0, 0, 0.4005], ["Y", "1a", 0, 0, 0], ["Pd", "1d", 0.5, 0.5, 0.5], ["Pd", "2h", 0.5, 0.5, 0.0923], ["Pd", "2h", 0.5, 0.5, 0.3005]], "relaxed_in": "r²SCAN", "starting_structure": "a calculated one from the Alexandria database"}, "values": {"sites": {"Ca1": {"Vzz_1e21_V_per_m2": -0.2, "asymmetry": 0.0, "Vzz_axis": "along c", "isotope": "43Ca", "quadrupole_coupling_size_MHz": 0.2, "highest_NQR_line_MHz": 0.043}, "Ca2": {"Vzz_1e21_V_per_m2": -0.18, "asymmetry": 0.0, "Vzz_axis": "along c", "isotope": "43Ca", "quadrupole_coupling_size_MHz": 0.175, "highest_NQR_line_MHz": 0.037}, "Y": {"Vzz_1e21_V_per_m2": 1.29, "asymmetry": 0.0}, "Pd1": {"Vzz_1e21_V_per_m2": 1.1, "asymmetry": 0.0, "isotope": "105Pd", "quadrupole_coupling_size_MHz": 17.5, "highest_NQR_line_MHz": 5.25}, "Pd2": {"Vzz_1e21_V_per_m2": -0.48, "asymmetry": 0.0, "isotope": "105Pd", "quadrupole_coupling_size_MHz": 7.68, "highest_NQR_line_MHz": 2.3}, "Pd3": {"Vzz_1e21_V_per_m2": 1.25, "asymmetry": 0.0, "isotope": "105Pd", "quadrupole_coupling_size_MHz": 20.0, "highest_NQR_line_MHz": 5.99}}}, "ground_state": {"method": "r²SCAN", "program": "our DFT code", "energy_above_hull_meV_per_atom": 3, "magnetic_order": "none"}, "notes_on_the_results": {"notes": ["At Ca2, a coarser mesh of k-points changes the gradient by 9%.", "The gradient at Pd1, Pd2 and Pd3 is what is left of large parts that cancel. In our repeats of gradients over 0.3 × 10²¹ V/m² that passed our other checks, our DFT code's and VASP's sizes differed by over a quarter at 3 of 36 sites of Pd and 12 of 55 of Pt.", "At Y, Pd1, Pd2 and Pd3, a coarser mesh of k-points may change the gradient by up to a quarter, or by 0.04 × 10²¹ V/m² where it is small."]}, "run_times": {"this_property": ["Our DFT code, r²SCAN single point with electric field gradients, 2 runs (10 atoms): 10 s (900 k-points) and 15 s (1,944 k-points) on 16 vCPUs (AMD EPYC)."]}}